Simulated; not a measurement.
{"formula": "La2SiO4Se", "space_group": "Pbcm", "property": "Seebeck coefficient against doping and temperature", "of": {"carriers": "electrons"}, "method": {"name": "Boltzmann equation at a constant relaxation time, on HSE06's bands with spin–orbit coupling, as our own script fitted them to its levels and r²SCAN's", "program": "The DFT code and BoltzTraP2 26.3.1", "known_error": "In our only tests with gaps over 1 eV in r²SCAN, on three oxides and TiCoSb, whose gaps reach 2.2 eV, it fell short of all 14 measured coefficients, typically by a third."}, "notes": ["BoltzTraP2 interpolated the bands from 223 k-points that symmetry leaves distinct, and misses further points near the edges by about 2 meV.", "Each mass is that of one parabolic band with as many electrons and the same conductivity or Seebeck coefficient.", "The values without an axis are for grains of all orientations side by side.", "While one sign of carrier conducts, the coefficient depends on how the relaxation time changes with energy, and not on its length. The second set of values has scattering in proportion to the density of states, which in doped crystals missed measurements by more, nearly always falling short, and sometimes had the wrong sign.", "The highest power factor is sought among the dopings of 10¹⁷ to 10²¹ per cm³ that give the coefficient the carriers' own sign, and leave the Fermi level within 0.5 eV of the gap.", "Doping only moves the Fermi level in the static crystal's bands, which is crude at 10²¹ per cm³. Phonon drag and polarons are left out, and whether the crystal can be so doped or so heated isn't calculated.", "The remaining notes are on the crystal's structure and ground state.", "The gap in r²SCAN is typically 20 to 30% too narrow, by our tests."], "values": {"net_doping_per_cm3": [1e+18, 1e+19, 1e+20, 1e+21], "seebeck_coefficient_microvolt_per_K": {"300 K": [-569, -371, -180, -39], "600 K": [-648, -450, -255, -88], "900 K": [-706, -508, -312, -132]}, "seebeck_coefficient_with_scattering_by_density_of_states_microvolt_per_K": {"300 K": [-531, -334, -148, 33], "600 K": [-601, -403, -206, -12], "900 K": [-650, -452, -254, -59]}, "seebeck_coefficient_by_axis_microvolt_per_K": {"a": {"300 K": [-570, -372, -178, -29], "600 K": [-643, -445, -248, -75], "900 K": [-696, -498, -301, -116]}, "b": {"300 K": [-573, -375, -181, -43], "600 K": [-653, -455, -259, -95], "900 K": [-712, -514, -317, -138]}, "c": {"300 K": [-563, -366, -181, -57], "600 K": [-656, -458, -264, -107], "900 K": [-722, -524, -328, -153]}}, "conductivity_over_relaxation_time_1e18_per_ohm_m_s": {"300 K": [0.019, 0.19, 1.9, 11], "600 K": [0.014, 0.14, 1.4, 8.7], "900 K": [0.0092, 0.092, 0.89, 6.4]}, "conductivity_over_relaxation_time_by_axis_1e18_per_ohm_m_s": {"a": {"300 K": [0.03, 0.3, 2.9, 17], "600 K": [0.022, 0.22, 2.1, 13], "900 K": [0.014, 0.14, 1.3, 9.0]}, "b": {"300 K": [0.015, 0.15, 1.5, 9.3], "600 K": [0.012, 0.12, 1.1, 7.4], "900 K": [0.0077, 0.077, 0.74, 5.5]}, "c": {"300 K": [0.013, 0.13, 1.2, 7.1], "600 K": [0.0094, 0.093, 0.9, 6.1], "900 K": [0.0064, 0.064, 0.62, 4.7]}}, "fermi_level_above_the_conduction_band_bottom_eV": {"300 K": [-0.11, -0.05, 0.02, 0.16], "600 K": [-0.28, -0.16, -0.04, 0.12], "900 K": [-0.49, -0.31, -0.13, 0.08]}, "conductivity_mass_in_electron_masses": {"300 K": [1.4, 1.5, 1.5, 2.5], "600 K": [2.0, 2.0, 2.1, 3.2], "900 K": [3.1, 3.1, 3.2, 4.4]}, "seebeck_mass_in_electron_masses": {"300 K": [1.8, 1.8, 1.7, 1.3], "600 K": [1.7, 1.7, 1.6, 1.5], "900 K": [1.7, 1.7, 1.7, 1.7]}, "highest_power_factor_over_relaxation_time_1e10_W_per_m_K2_s": {"300 K": 6.1, "600 K": 10, "900 K": 13}, "doping_at_that_power_factor_per_cm3": {"300 K": 1e+20, "600 K": 3e+20, "900 K": 5e+20}, "seebeck_coefficient_at_that_power_factor_microvolt_per_K": {"300 K": -164, "600 K": -178, "900 K": -184}, "gap_of_these_bands_eV": 3.72}, "structure": {"cell": {"a": 6.303, "b": 7.346, "c": 11.221}, "sites": [["La", "4c", 0.1067, 0.25, 0], ["La", "4d", 0.3754, 0.5381, 0.25], ["Si", "4c", 0.6114, 0.25, 0], ["O", "8e", 0.2341, 0.5789, 0.0325], ["O", "8e", 0.4529, 0.2313, 0.6154], ["Se", "4d", 0.0803, 0.8989, 0.25]], "relaxed_in": "r²SCAN", "starting_structure": "a calculated one from the Materials Project"}, "ground_state": {"method": "r²SCAN", "program": "dft", "energy_above_hull_meV_per_atom": 0, "magnetic_order": "none"}, "notes_on_the_results": {"notes": ["The bands are r²SCAN's, corrected by a fit to HSE06's own levels at 59 k-points. Near the edges the fit misses a point that is left out of it by about 29 meV, on average.", "The bands have a gap of 3.72 eV, against a gap of 2.87 eV in r²SCAN with spin–orbit coupling. HSE06 places f bands only roughly, so these results would be unreliable if the narrow f bands of La lay near a band edge, which this calculation doesn't tell.", "Within 0.3 eV of their bottom, the conduction bands have minima at the zone-boundary point k = (0.5, 0, 0) (one valley), at Γ (one valley, 0.16 eV higher) and at a point near k = (0.17, 0, 0) (2 valleys, 0.29 eV higher). Here k is in the reciprocal axes of the conventional cell. Near the conduction band's bottom the fit misses one of HSE06's own levels by 108 meV, so a valley there may be only the fit's, and the electrons' masses and coefficients may be well off. Valleys with a barrier of under 15 meV between them count as one."]}, "run_times": {"this_property": ["r²SCAN+SOC single point with band energies, 9 runs (32 atoms, 16 k-points): from 29 s (bands at 5 k-points) to 1.9 min (bands at 37 k-points) on 16 vCPUs, summing to 11 min.", "Gaussian-process model of a hybrid's correction to the bands, 5 runs: 2 to 4 s each on 4 vCPUs (Intel Xeon), summing to 13 s.", "HSE06+SOC single point with band energies, 9 runs (32 atoms, 8 k-points, bands at 6 k-points, light settings): 1.9 to 3.0 min each on 32 vCPUs, summing to 21 min.", "BoltzTraP2, band interpolation and Boltzmann transport (32 atoms, 37 bands, 223 irreducible k-points): 6 s on 4 vCPUs (Intel Xeon).", "BoltzTraP2, band interpolation and search for valleys (32 atoms, 37 bands, 223 irreducible k-points): 3 s on 4 vCPUs (Intel Xeon).", "Together these used 14 vCPU-hours."]}}